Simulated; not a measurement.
{"formula": "C12H10MgO5S", "space_group": "C2/c", "property": "relaxed structure and formation energy", "method": {"name": "r²SCAN+rVV10", "program": "dft", "known_error": "On molecular and organic crystals with hydrogen in our tests, none with a Hubbard U, it put 14 formation energies 0.1 eV per atom below their measured enthalpies, and made volumes 5% too small, on average. Its competing phases and elements may have used any of our builds. Put on one zero, their energies agreed within 0.13 meV per atom in nine of ten, but about one magnetic run in fifty ended in another state."}, "notes": ["The hull is built from a list of measured and predicted phases of these elements, in the same method. Most of those were relaxed by a learned potential and then loosely by DFT, which in a few left the potential's cell as it was.", "The formation energy leaves out zero-point energy, which matters with so much hydrogen.", "An organic compound can lie far above the hull and still keep, since its bonds change only over high barriers.", "The groups are judged by their atoms' distances, and leave out bonds to metals.", "A label such as H1 counts that element's sites, in the structure's order.", "Our list of phases has no other structure of this formula, so none was compared.", "The gap in r²SCAN+rVV10 is typically 20 to 30% too narrow, by our tests."], "structure": {"cell": {"a": 12.557, "b": 18.567, "c": 5.943, "beta": 113.77}, "sites": [["Mg", "4e", 0, 0.0246, 0.25], ["H", "8f", 0.0173, 0.1642, 0.1398], ["H", "8f", 0.0685, 0.3651, 0.4327], ["H", "8f", 0.1364, 0.1075, 0.7157], ["H", "8f", 0.1946, 0.3123, 0.1996], ["H", "8f", 0.2361, 0.4464, 0.5176], ["C", "8f", 0.1206, 0.335, 0.8118], ["C", "8f", 0.1325, 0.3721, 0.6192], ["C", "8f", 0.1893, 0.0739, 0.0919], ["C", "8f", 0.2024, 0.1124, 0.9011], ["C", "8f", 0.2033, 0.3427, 0.0522], ["C", "8f", 0.2264, 0.4174, 0.6665], ["O", "4e", 0, 0.1319, 0.25], ["O", "8f", 0.0213, 0.2396, 0.9747], ["O", "8f", 0.0985, 0.0308, 0.0469], ["S", "4e", 0, 0.721, 0.25]], "relaxed_in": "r²SCAN+rVV10", "before_relaxation": {"source": "a measured one from the Crystallography Open Database", "space_group": "C2/c", "cell": {"a": 12.647, "b": 18.61, "c": 5.969, "beta": 113.79}, "sites": [["Mg", "4e", 0, 0.0249, 0.25], ["H", "8f", 0.015, 0.1584, 0.15], ["H", "8f", 0.0737, 0.3732, 0.4663], ["H", "8f", 0.1449, 0.1096, 0.7491], ["H", "8f", 0.1979, 0.3171, 0.1733], ["H", "8f", 0.2307, 0.4467, 0.5446], ["C", "8f", 0.1194, 0.3382, 0.8118], ["C", "8f", 0.1302, 0.3769, 0.6248], ["C", "8f", 0.1898, 0.0727, 0.0926], ["C", "8f", 0.2017, 0.1127, 0.9075], ["C", "8f", 0.2043, 0.3433, 0.0467], ["C", "8f", 0.2244, 0.4209, 0.672], ["O", "4e", 0, 0.1326, 0.25], ["O", "8f", 0.02, 0.2425, 0.9716], ["O", "8f", 0.0979, 0.0303, 0.0475], ["S", "4e", 0, 0.718, 0.25]]}}, "values": {"formation_energy_eV_per_atom": -0.471, "energy_above_hull_meV_per_atom": 212, "cohesive_energy_eV_per_atom": 5.13, "band_gap_eV": 3.45, "gap_is_direct": false, "least_direct_gap_eV": 3.55, "density_g_per_cm3": 1.52, "volume_Å3_per_atom": 10.93, "magnetic_order": "none", "covalent_groups_of_non_metals_per_formula_unit": {"H2O": 1, "C12H8O4S": 1}, "dimensions_of_bonding": 2, "is_polar": false, "nearest_neighbours_Å": {"H–O": 0.98, "H–C": 1.08, "C–O": 1.33, "C–C": 1.38, "O–S": 1.45, "Mg–O": 1.99}, "neighbours": {"Mg": "5 O (3 at 1.99 and 2 at 2.05 Å) [distorted MgO₅ trigonal bipyramid]", "H1": "1 O at 0.98 Å, facing 1 O at 1.72 Å (O–H···O 162°)", "H2, H3, H4 and H5": "1 C at 1.08 Å", "C1": "2 C at 1.39 and 1.40 Å (121° apart) and 1 S at 1.75 Å", "C2, C4, C5 and C6": "1 H at 1.08 Å and 2 C at 1.38 to 1.41 Å (C–C–C 119 to 121°)", "C3": "1 O at 1.33 Å and 2 C at 1.41 Å", "O1": "2 H at 0.98 Å (104° apart) and 1 Mg at 1.99 Å", "O2": "1 S at 1.45 Å", "O3": "1 C at 1.33 Å and 2 Mg at 1.99 and 2.05 Å", "S": "2 O at 1.45 Å (119° apart) and 2 C at 1.75 Å"}, "shortest_distances_of_other_pairs_Å": {"Mg–Mg": 3.11}, "lowest_mixture_of_other_formulas": [{"formula": "C", "share_of_atoms": 0.397}, {"formula": "H2O", "space_group": "R-3", "share_of_atoms": 0.31, "formation_energy_eV_per_atom": -1.067, "structure_is_from": "the Materials Project"}, {"formula": "Mg(OH)2", "space_group": "P-3m1", "share_of_atoms": 0.172, "formation_energy_eV_per_atom": -1.908, "structure_is_from": "the Materials Project"}, {"formula": "CH4", "space_group": "I-43m", "share_of_atoms": 0.086, "formation_energy_eV_per_atom": -0.258, "structure_is_from": "the Materials Project"}, {"formula": "S", "share_of_atoms": 0.035}], "energy_above_that_mixture_meV_per_atom": 212}, "measured": ["Measured at 295 K: a = 12.647 Å, b = 18.610 Å, c = 5.969 Å and β = 113.79° (Li et al., CrystEngComm, 2018; COD 7231735). The relaxed volume is 1.4% smaller. In the measured cell, the relaxed fractional coordinates put every atom but H within 0.11 Å of its measured place, and every H within 0.24 Å. A measured place of H is often rough, above all where it was found with X-rays, which hardly see H and put it too near the atom that it is bonded to."], "notes_on_the_results": {"notes": ["DFT reaches this structure both by itself and after a learned potential has taken the relaxation's first steps. No distortion of lower symmetry was looked for, except any that an order of spins or orbitals brings, so the crystal may be unstable against one.", "Through its 5 O, Mg shares edges with 2 Mg. That count leaves out C and S.", "The strongest bonds, judged by their lengths, form layers, and the shortest contact between those is H–O at 1.72 Å. Between atoms other than H it is O–O at 2.66 Å.", "The formation energy is relative to hcp Mg, H₂ molecules, graphite, O₂ molecules and orthorhombic S₈.", "No moments survive from a start with parallel spins.", "The band gap is indirect, from the zone-boundary point k = (0, 1, 0) to a point near k = (0.23, 0.06, −0.37). The least direct gap lies at a point near k = (0.22, 0.43, −0.33). Here k is in the reciprocal axes of the conventional cell."]}, "run_times": {"relaxation_and_ground_state": ["The learned potential PET-MAD, first guess at the structure, which DFT may not use (58 atoms): 17 s on 4 vCPUs (Intel Xeon).", "r²SCAN+rVV10 single point, 2 runs (58 atoms, 16 k-points, spin-polarised): 11 to 16 s each on 16 vCPUs (AMD EPYC).", "r²SCAN+rVV10 relaxation, 4 runs (58 atoms): from 10 s (12 k-points, 3 steps) to 27 s (16 k-points, 10 steps) on 16 vCPUs (AMD EPYC), summing to 79 s.", "r²SCAN+rVV10 single point with band energies, 3 runs (58 atoms, 16 k-points): from 22 s (bands at 25 k-points) to 30 s (bands at 64 k-points) on 16 vCPUs (AMD EPYC), summing to 79 s.", "Together these used 50 vCPU-minutes."]}}